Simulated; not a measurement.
{"formula": "VO(PO4)", "space_group": "P4/n", "property": "infrared spectrum", "method": {"name": "r²SCAN+rVV10, from the harmonic vibrations at Γ and the Born charges, with the response to a field in r²SCAN", "program": "dft", "known_error": "In our tests of r²SCAN on 200 measured infrared and Raman lines of 41 crystals, half of the frequencies were within 1.6% and nine in ten within 7%, soft ones worst, but no intensity was compared with a measurement."}, "notes": ["By symmetry, the optical modes are 5Ag + 4Bg + 6Eg, seen in Raman spectra alone; 5Au + 5Eu, seen in infrared spectra alone; and 3Bu, seen in neither.", "The lines are at their harmonic, transverse frequencies. Stability away from Γ wasn't calculated. Only some are described one by one, mostly the strongest. Intensities are areas, averaged over directions and for a mole of the formula as it's written. A relative one has the largest as 100, and is null where symmetry forbids the line. Brackets give the direction of the field that is absorbed. Only the main shares of the kinetic energy are given. A line with no motion named may still stretch bonds.", "The remaining notes are on the crystal's structure and ground state.", "The gap in r²SCAN+rVV10 is typically 20 to 30% too narrow, by our tests."], "values": {"infrared_active_lines": 10, "strongest_line_cm-1": 972, "its_intensity_km_per_mol": 4905, "total_intensity_km_per_mol": 10160, "highest_polar_longitudinal_frequency_cm-1": 1174, "lines": [{"frequency_cm-1": 80, "symmetry": "Ag", "relative_intensity": null, "raman_active": true, "kinetic_energy": "O 100%"}, {"frequency_cm-1": 199, "symmetry": "Eu (⊥ c)", "relative_intensity": 4, "raman_active": false, "kinetic_energy": "O 89%"}, {"frequency_cm-1": 343, "symmetry": "Eu (⊥ c)", "relative_intensity": 57, "raman_active": false, "kinetic_energy": "O 58%, V 37%"}, {"frequency_cm-1": 395, "symmetry": "Eu (⊥ c)", "relative_intensity": 21, "raman_active": false, "kinetic_energy": "O 97%"}, {"frequency_cm-1": 571, "symmetry": "Eu (⊥ c)", "relative_intensity": 9, "raman_active": false, "kinetic_energy": "O 51%, P 28%, V 22%"}, {"frequency_cm-1": 658, "symmetry": "Au (∥ c)", "relative_intensity": 3, "raman_active": false, "kinetic_energy": "O 70%, P 29%"}, {"frequency_cm-1": 972, "symmetry": "Eu (⊥ c)", "relative_intensity": 100, "raman_active": false, "kinetic_energy": "O 57%, P 42%", "motion": "stretches P–O"}, {"frequency_cm-1": 1023, "symmetry": "Au (∥ c)", "relative_intensity": 7, "raman_active": false, "kinetic_energy": "O 77%, V 23%", "motion": "stretches V–O"}, {"frequency_cm-1": 1128, "symmetry": "Au (∥ c)", "relative_intensity": 6, "raman_active": false, "kinetic_energy": "O 70%, P 30%", "motion": "stretches P–O"}], "all_absorbing_lines_cm-1": [199, 283, 343, 355, 395, 571, 658, 972, 1023, 1128], "their_relative_intensities": [4, 0, 57, 0, 21, 9, 3, 100, 7, 6]}, "structure": {"origin_choice": 2, "cell": {"a": 6.16, "c": 4.156}, "sites": [["V", "2c", 0.25, 0.25, 0.1235], ["P", "2a", 0.25, 0.75, 0], ["O", "2c", 0.25, 0.25, 0.7458], ["O", "8g", 0.0487, 0.7272, 0.7844]], "relaxed_in": "r²SCAN+rVV10", "starting_structure": "a calculated one from the Materials Project"}, "ground_state": {"method": "r²SCAN+rVV10", "program": "dft", "energy_above_hull_meV_per_atom": 21, "magnetic_order": "none"}, "notes_on_the_results": {"notes": ["The Born charges, as means over directions and each element's atoms, are 5.16 for V, 4.81 for P and −1.99 for O.", "The remaining notes are on the crystal's structure and ground state.", "The crystal lies 21 meV per atom above another structure of this formula, one from the Materials Project in space group P4/n too but with its atoms arranged differently."]}, "run_times": {"this_property": ["r²SCAN+rVV10 finite-difference Γ-point phonons with their ground state (14 atoms, 90 k-points): 3.9 min on 16 vCPUs (AMD EPYC).", "r²SCAN DFPT permittivity and Born charges with their ground state (14 atoms, 90 k-points, 360-point k-mesh for the field's response in a reduced basis): 77 s on 16 vCPUs (Intel Xeon).", "Together these used 82 vCPU-minutes."]}}